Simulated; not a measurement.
{"formula": "Bi3TeSe2", "space_group": "P-3m1", "property": "plasma frequency and Fermi velocity", "method": {"name": "r²SCAN+rVV10", "program": "The DFT code and BoltzTraP2 26.3.1", "known_error": "In our tests on 28 metals, its plasma frequencies missed the measured ones by 13% in the median and were mostly too high, most of all in the magnets Fe and FeSn, at 1.7 and 2.6 times the measured."}, "notes": ["BoltzTraP2 interpolated the bands from 3497 irreducible k-points. The sums over the Fermi surface are at 300 K, without spin–orbit coupling. The plasma frequency is Drude's, unscreened. All electrons are taken to have one mean free path λ, which isn't calculated. Correlations that make electrons heavier are left out."], "caution": "Some of these results are doubtful; see the notes after them.", "values": {"plasma_frequency_eV": 0.37, "rms_fermi_velocity_1e5_m_per_s": 1.92, "resistivity_times_mean_free_path_1e-16_ohm_m2": 805, "lowest_plasma_frequency_eV": 0.18, "highest_plasma_frequency_eV": 0.44, "resistivity_times_mean_free_path_along_best_axis_1e-16_ohm_m2": 589, "resistivity_times_mean_free_path_along_worst_axis_1e-16_ohm_m2": null}, "structure": {"cell": {"a": 4.281, "c": 23.92}, "sites": [["Bi", "2c", 0, 0, 0.1387], ["Bi", "2d", "1/3", "2/3", 0.2936], ["Bi", "2d", "1/3", "2/3", 0.5359], ["Te", "2d", "1/3", "2/3", 0.0649], ["Se", "2c", 0, 0, 0.3563], ["Se", "2d", "1/3", "2/3", 0.7834]], "relaxed_in": "r²SCAN+rVV10", "starting_structure": "a calculated one from the Open Quantum Materials Database"}, "ground_state": {"method": "r²SCAN+rVV10", "program": "dft", "energy_above_hull_meV_per_atom": 2, "magnetic_order": "none"}, "notes_on_the_results": {"notes": ["The plasma frequency is 0.44 eV in the ab plane and 0.18 along c, with a root mean square of 0.37. On their own k-mesh, these sums have 0.045 states per eV and atom at the Fermi level.", "The resistivity times λ is 589 × 10⁻¹⁶ Ω m² in the ab plane and 3000 along c, with a harmonic mean of 805. A product of over 999 isn't given as a value, since it is only rough, and the k-mesh's noise can make it far too low.", "A plasma frequency under 0.2 eV may be mostly the k-mesh's noise.", "In this method it has few carriers, whose number rests on a slight overlap of the bands, so these figures are only rough.", "The remaining notes are on the crystal's structure and ground state.", "The ground state's bands, in r²SCAN+rVV10, touch or overlap only slightly, and that functional can close a real gap."]}, "run_times": {"this_property": ["r²SCAN+rVV10 single point with band energies, 3 runs (12 atoms, 144 k-points): from 3 s (bands at 32 k-points) to 5 s (bands at 1,106 k-points) on one H100 GPU, summing to 12 s.", "r²SCAN+rVV10 single point with band energies, 7 runs (12 atoms, 144 k-points): from 15 s (bands at 73 k-points) to 64 s (bands at 1,166 k-points) on 16 vCPUs (AMD EPYC), summing to 4.8 min.", "r²SCAN+rVV10 single point with band energies, 3 runs (12 atoms, 144 k-points): from 40 s (bands at 196 k-points) to 3.0 min (bands at 320 k-points) on 4 vCPUs, summing to 4.7 min.", "BoltzTraP2, band interpolation and Boltzmann transport, 5 runs (12 atoms, 5 bands): from 2 s (32 irreducible k-points) to 8 s (1,106 irreducible k-points) on 4 vCPUs (Intel Xeon), summing to 20 s.", "BoltzTraP2, band interpolation and Boltzmann transport (12 atoms, 5 bands, 3,497 irreducible k-points): 51 s on 32 vCPUs (AMD EPYC).", "Together these used 2.1 vCPU-hours and 12 s of an H100."]}}